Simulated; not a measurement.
{"material": "amorphous Si₇₁P₂₉ oxide", "nominal_atomic_percent": {"O": 68.2, "P": 9.22, "Si": 22.58}, "how_its_cells_were_made": "The learned potential PET-MAD-S 1.6 cooled 6 melts of about 101 atoms (starting temperature 4200 to 4500 K) at 92 to 99 K/ps, with its pressure corrected to DFT's, to 45% of their starting temperature, and then to 300 K in a few ps. VASP, in r²SCAN+rVV10 without spin, then relaxed each glass's atoms and volume at 0 K. Springs kept the hot anions from pairing. So fast a quench leaves more disorder than a real glass has, and the composition may really crystallise or unmix.", "cell": "Number 6 of 6. One cell's values scatter about the glass's.", "atoms_in_the_cell": {"O": 69, "P": 10, "Si": 22}, "structure": {"method": "A learned potential's quench, last relaxed in r²SCAN+rVV10 by our DFT code.", "cubic_cell_side_angstrom": 11.369, "positions_angstrom": {"O": [[1.98, 5.45, 7.84], [9.01, 1.31, 6.62], [0.92, 5.51, 10.17], [5.55, 10.05, 1.7], [2.95, 11.12, 5.92], [10.33, 3.07, 2.27], [1.17, 9.76, 1.55], [1.24, 0.16, 3.38], [8.97, 7.66, 7.11], [7.14, 10.55, 11.06], [2.48, 9.3, 3.51], [4.79, 8.61, 4.43], [5.4, 0.54, 6.31], [3.52, 4.41, 3.96], [3.21, 11.05, 1.83], [8.54, 6.26, 3.66], [7.43, 8.16, 0.82], [6.99, 7.99, 3.13], [1.57, 4.03, 5.8], [10.53, 11.14, 5.22], [0.19, 1.2, 6.87], [5.32, 1.35, 1.79], [5.71, 3.79, 0.86], [0.16, 7.77, 0.13], [1.86, 10.03, 8.03], [10.61, 2.17, 4.82], [9.14, 3.4, 9.95], [8.51, 0.97, 9.61], [7.1, 9.79, 7.09], [1.92, 1.84, 8.57], [1.67, 9.49, 10.36], [0.19, 5.43, 1.15], [4.5, 9.82, 7.62], [10.82, 1.62, 9.22], [6.82, 7.61, 5.72], [9.57, 7.23, 1.74], [8.75, 9.42, 5.19], [1.27, 3.15, 3.5], [9.97, 1.67, 0.14], [2.96, 6.77, 4.16], [10.89, 9.77, 8.93], [2.78, 7.83, 0.76], [6.34, 1.71, 10.79], [7.99, 10.35, 2.22], [2.62, 5.19, 0.59], [5.36, 6.1, 3.97], [10.99, 5.82, 6.85], [4.13, 5.62, 6.14], [8.14, 3.73, 3.94], [10.2, 9.71, 3.22], [8.86, 5.43, 8.41], [11.24, 8.71, 5.28], [8.66, 5.27, 5.87], [5.02, 6.26, 0.35], [7.13, 5.08, 10.41], [10.47, 4.72, 4.23], [6.18, 0.12, 8.77], [7.82, 2.27, 1.48], [7.31, 5.71, 1.56], [4.68, 0.08, 3.91], [1.0, 3.28, 0.03], [3.23, 6.68, 9.84], [9.7, 0.64, 2.52], [0.09, 3.51, 7.84], [10.03, 10.19, 0.73], [9.62, 5.89, 10.86], [1.07, 7.75, 8.69], [3.38, 2.11, 5.06], [2.74, 8.54, 6.08]], "P": [[4.01, 5.69, 4.69], [9.58, 1.95, 10.07], [9.52, 10.52, 2.05], [10.24, 9.65, 4.81], [8.86, 4.94, 4.34], [1.98, 10.51, 2.65], [0.56, 2.06, 8.15], [10.26, 1.15, 5.92], [1.18, 4.72, 0.15], [0.89, 9.3, 9.0]], "Si": [[4.12, 0.68, 5.3], [3.03, 9.87, 6.94], [11.04, 3.28, 3.7], [7.97, 7.09, 2.14], [7.01, 9.67, 1.06], [4.76, 11.31, 2.32], [8.66, 5.02, 9.93], [1.43, 8.69, 0.39], [9.38, 1.97, 1.65], [2.45, 3.35, 4.61], [7.0, 0.43, 10.08], [10.51, 6.62, 0.63], [6.28, 5.24, 0.44], [1.83, 6.39, 9.11], [0.82, 4.75, 7.01], [7.9, 8.61, 6.35], [3.47, 6.51, 0.07], [6.03, 7.57, 4.32], [9.4, 6.09, 7.05], [6.29, 2.29, 0.92], [3.2, 8.33, 4.56], [5.82, 10.75, 7.39]]}}, "density": {"method": "The volume that VASP's r²SCAN+rVV10 gave after the learned potential's quench.", "known_error": "It was 4% from the measured density (root mean square) in 45 oxide glasses and dense films.", "g_per_cm3": 2.3}, "thermal_conductivity": {"method": "Calculated by the harmonic theory of Allen and Feldman, in r²SCAN+rVV10 without spin, by our plane-wave PAW DFT code. That relaxed the cell's atoms again at its volume, to 0.003 eV/Å, and found its force constants by perturbation theory, at 500 eV and Γ. They were interpolated to 4×4×4 wavevectors, with the long-ranged forces of the Born charges. A mode's diffusivity sums its couplings to the others by the heat flux, and we gave that sum's delta function a Gaussian's standard deviation of 1.5 meV, which is four spacings of the lower half of the modes. The modes have Bose–Einstein statistics, and the structure is frozen at every temperature. Anharmonicity, the long free paths of sound waves, any electrons' heat and a film's interfaces are left out.", "known_error": "It usually reads low, and it failed its check on films. For about 55 bulk oxide glasses at room temperature, it gave a median 0.8 of the measured value, and 0.65 to 1.1 for eight in ten. About a quarter of those were measured as diffusivities, which we multiplied by our own heat capacities. For 19 oxide and nitride films the median was 0.8 too, but that range was 0.5 to 1.6, and it predicted the changes between one laboratory's films no better than assuming none. In–Zn and In–Ga–Zn oxides read 0.45 to 0.75, and no oxide of Hf or Zr could be checked. Other temperatures are nearly unchecked, and the cold values can be much lower still, as Si₃N₄'s was at 100 K.", "at_300_k_w_per_m_k": 0.774, "along_x_y_and_z_at_300_k_w_per_m_k": [0.742, 0.725, 0.853], "by_temperature_w_per_m_k": {"100 K": 0.387, "150 K": 0.533, "200 K": 0.637, "250 K": 0.715, "300 K": 0.774, "400 K": 0.856, "500 K": 0.909, "600 K": 0.944}}, "dielectric_response": {"method": "Perturbation theory in r²SCAN+rVV10 by our DFT code, on a shifted 2×2×2 mesh, with the ions' part from the harmonic modes at Γ. One soft mode can dominate that part in a cell.", "known_error": "These weren't themselves checked against measurements. In 356 oxide cells both constants were a median 2% above those of a method in VASP, whose static constant erred by about 25% against measured oxides. That one was 1.6 to 1.8 times too high for five of nine films with much La or Zr, and only 0.4 to 0.6 of the four highest measured constants, those of Nb₂O₅, SrTa₂O₆, LaLuO₃ and a bismuth borate.", "electronic_dielectric_constant": 2.18, "static_dielectric_constant": 4.09, "mean_born_charges_e": {"O": -1.55, "P": 3.41, "Si": 3.32}}, "run_times": ["r²SCAN+rVV10 relaxation, perturbation theory with a field and Allen–Feldman sums in our DFT code (101 atoms): 499 s on 16 vCPUs (AMD EPYC)."]}